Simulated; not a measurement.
{"formula": "ScCo2", "space_group": "Fd-3m", "property": "magnetocrystalline anisotropy and orbital moments", "method": {"name": "r²SCAN with spin–orbit coupling, by second variation with a local stand-in for r²SCAN's exchange–correlation kernel in the spins' response", "program": "dft", "known_error": "We haven't tested its orbital moments against measurements."}, "notes": ["Orbital moments are means over a site's atoms, within atomic spheres, in second variation, and positive where parallel to the atom's spin.", "The finest k-mesh has 512 points, with 57 empty bands and a smearing of 0.1 eV.", "The remaining notes are on the crystal's structure and ground state.", "r²SCAN can give a metal moments that are too large, or that the real one lacks, and can choose the wrong order."], "structure": {"origin_choice": 2, "cell": {"a": 6.896}, "sites": [["Sc", "8a", 0.125, 0.125, 0.125], ["Co", "16d", 0.5, 0.5, 0.5]], "relaxed_in": "r²SCAN", "starting_structure": "a measured one from the Crystallography Open Database"}, "values": {"anisotropy_constant_MJ_per_m3": null, "spin_magnetisation_T": 0.62, "orbital_moments_μB": {"spins along a": {"Sc": -0.011, "Co": 0.076}}}, "ground_state": {"method": "r²SCAN", "program": "dft", "energy_above_hull_meV_per_atom": 0, "magnetic_order": "ferromagnetic"}, "notes_on_the_results": {"notes": ["Spin–orbit coupling is added to the collinear state by second variation. In r²SCAN the spin moments within atomic spheres are Sc −0.43, Co 1.56 μB.", "The crystal and its order are cubic, so to second order in the coupling no direction is favoured. The fourth-order constant that is left isn't calculated. In a metal it is usually some hundredths of a MJ/m³, but can be much more where an atom has a large orbital moment."]}, "run_times": {"this_property": ["r²SCAN single point with force-theorem magnetic anisotropy (6 atoms, 8×8×8 k-mesh, spin-polarised): 11 s on 4 vCPUs (AMD EPYC)."]}}